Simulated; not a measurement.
{"title": "First ligand exchange, on chlorinated α-Al₂O₃(0001), with 5.1 terminal Cl and 5.1 bridging OH per nm²: Ti(OiPr)₄ binds at O–H and loses OiPr as iPrOH", "sort": "first ligand exchange", "process": "Steps of this sort occur in a precursor's half-cycle of atomic layer deposition. These molecules and this surface are one of many combinations that were calculated for comparison, and need not be a working process.", "equation": "O–H* + Ti(OiPr)₄ → O–Ti(OiPr)₃* + iPrOH", "notation": "A star marks what is bound to the surface. OiPr is isopropoxo.", "surface": "chlorinated α-Al₂O₃(0001), with 5.1 terminal Cl and 5.1 bridging OH per nm²", "molecules": ["Ti(OiPr)₄, tetraisopropoxotitanium (TTIP)", "iPrOH, isopropanol"], "series": [{"series": "on several surfaces: Ti(OiPr)₄ binds at X–H and loses OiPr as iPrOH", "what_changes": "the surface", "here": "chlorinated α-Al₂O₃(0001), with 5.1 terminal Cl and 5.1 bridging OH per nm²"}, {"series": "on chlorinated α-Al₂O₃(0001), with 5.1 terminal Cl and 5.1 bridging OH per nm²: TiL₄ binds at O–H and loses L as HL", "what_changes": "the ligand L", "here": "OiPr"}], "method": {"slab": "The slab was cut from the bulk crystal, with 4 Al–O₃–Al layers, of which the lowest is held. One HCl was split at each outer Al. Its back has the same ending, which is held too. The cell has r²SCAN+rVV10's own lattice constants. For this record DFT relaxed all but the 49 held atoms of the slab's 168 (Al₅₆H₁₄O₈₄Cl₁₄), in a periodic cell of 12.58 by 12.58 Å at 120° (1.37 nm²) that is 32.5 Å high.", "dft": "Plane-wave PAW DFT in our DFT code, with a cutoff of 540 eV (around which the plane waves fade out), the Γ point alone, Gaussian smearing of 0.01 eV and a dipole correction. Each gas is one molecule in a box, at the same cutoff. Structures were converged on r²SCAN+rVV10's own forces, to 0.03 eV/Å unless a doubt says otherwise, by our optimiser, in which a learned potential only chooses the next point. Each energy is then a single point with a search for lower electronic states, magnetic ones included. The values in HSE06-D3(BJ), rev-vdW-DF2, RPBE and ωB97M-V are such single points on r²SCAN+rVV10's structures, and not those methods' own minima or saddles. RPBE has no dispersion term, so can put a state that dispersion binds, as it does a large adsorbed molecule, far too high.", "search": "Paths were searched with the potential PET-MAD (PET-MAD-S 1.6, learned from r²SCAN without spin), with D3(BJ) added. From 12 choices of reacting atoms it relaxed 224 poses with the bonds half made, tried to climb from 44 of them to saddles, and drove the bonds from 52 other starts, and found 3 paths, repeats included. The choices were of these sorts: at an OH bonded to three Al, with that group's own hydrogen; at an O atom bonded to three Al, with the proton of a neighbour, an OH bonded to three Al; at an OH bonded to three Al, with that group's own hydrogen, from a start that also touches an O atom bonded to three Al. A second learned potential made 179 further searches for saddles and relaxed 200 poses of the adsorbed gas. 5 of the lowest paths were then tried in DFT. The record gives one that runs downhill from the gas if there is one, and otherwise the lowest, preferring those without side reactions. Each saddle has a negative curvature in DFT, and was followed down on both sides. A lower path, or another reaction altogether, may exist. Any barrier between the gas and the path's start wasn't searched for in DFT.", "zero_point_terms": "They are harmonic, from the vibrations of 12 atoms at and around the reacting bonds, with all the others held. Each is for r²SCAN+rVV10's own states, and needn't suit a method whose value is between others. None is given for a value whose free molecule isn't wholly among those atoms.", "warnings": "The optimiser's points go through the program's interface for dynamics, which can warn of a trajectory's energy whenever the search jumps to an unrelated structure. A real change of electronic state at a given structure shows against its single point, and is then listed as a doubt."}, "known_errors": ["This sort of step missed our check against measurements. Against 4 measured apparent activation energies, of silanes with silica's OH and of water with Al–CH₃, with zero-point terms added, r²SCAN+rVV10 was off by 0.27 eV on average (31% of their mean size), and too low in 2. On the same structures the error was 0.26 eV (30%) in HSE06-D3(BJ), 0.28 eV (33%) in rev-vdW-DF2, 0.48 eV (56%) in RPBE. Of 5 differences over 0.3 eV between those cases, r²SCAN+rVV10 had the right sign in 3, and was off by 0.45 eV (55%) on average. One reference was measured in supercritical CO₂, and one is our slope through two measured rates. No barrier of a metal precursor, or on a nitride, was checked. As a rough test of energies, one molecule's ligand exchanges in r²SCAN+rVV10 released this share of a whole cycle's measured heat, which includes the film's condensation: 72% for Al₂O₃.", "In 97 random steps of this kind, searched with one potential, a second search with twice the tries found a path more than 0.1 eV lower, or one with no barrier, in 16, where barriers averaged 0.9 eV. Three slower ones hadn't ended, and neither search can find a mechanism that wasn't among its routes.", "On our structures, mostly of non-metals, VASP's single points repeated 133 of r²SCAN+rVV10's barriers to 0.008 eV on average (1% of their mean size), and 159 reaction energies to 0.012 eV (1%). A finer k-mesh moved such values by under 0.01 eV on average (under 1%), and by 0.17 eV at most.", "Energies are electronic ones, extrapolated to no smearing, with no zero-point, thermal or entropy terms and no spin–orbit coupling. They hold for this slab and coverage, and the slab's size wasn't varied for this case."], "doubts": ["Some of these results are doubtful; see the notes after them."], "reacting_bonds": {"site_and_mechanism": "at an OH bonded to three Al, with that group's own hydrogen", "bonds_to_form": ["H157–O173", "Ti169–O145"], "bonds_to_break": ["O145–H157"], "bonds_free_to_break_or_stay": ["Ti169–O173"]}, "outcome": "Two saddles were found on the path.", "values": [{"quantity": "barrier, for a later part of the step", "definition": "The energy of saddle 2 less that of intermediate 2. It's the path's largest rise from a minimum to a later saddle.", "eV": {"r²SCAN+rVV10": 3.31, "HSE06-D3(BJ)": 3.52, "rev-vdW-DF2": 3.4, "RPBE": 5.78, "ωB97M-V": 3.24}, "agreement": "The slab's 4 methods with dispersion span 0.28 eV, or 8% of r²SCAN+rVV10's value.", "zero_point_term_to_add_eV": {"r²SCAN+rVV10": -0.06}}, {"quantity": "saddle's energy from the gas, for a later part of the step", "definition": "The energy of saddle 2 less that of the reactants apart. It's negative where the saddle lies below the gas's level.", "eV": {"r²SCAN+rVV10": 1.47, "HSE06-D3(BJ)": 1.6, "rev-vdW-DF2": 1.68, "RPBE": 5.18, "ωB97M-V": 1.29}, "agreement": "The slab's 4 methods with dispersion agree on the sign, and span 0.39 eV, or 27% of r²SCAN+rVV10's value. RPBE, without dispersion, has the same sign as r²SCAN+rVV10."}, {"quantity": "reverse barrier, for a part of the step", "definition": "The energy of saddle 2 less that of the path's end. It's the largest such rise on the way back from the path's end. In RPBE, another of the path's saddles or minima gives a larger value, which is the one given.", "eV": {"r²SCAN+rVV10": 2.17, "HSE06-D3(BJ)": 2.38, "rev-vdW-DF2": 2.0, "RPBE": 2.37, "ωB97M-V": 2.32}, "agreement": "The slab's 4 methods with dispersion span 0.38 eV, or 18% of r²SCAN+rVV10's value.", "zero_point_term_to_add_eV": {"r²SCAN+rVV10": -0.03}}, {"quantity": "reaction energy", "definition": "The energy of the products apart less that of the reactants apart. It's negative where the step releases energy. The surface after was relaxed from this path's end, and may not be in its lowest form.", "eV": {"r²SCAN+rVV10": -0.29, "HSE06-D3(BJ)": -0.37, "rev-vdW-DF2": 0.07, "RPBE": 3.68, "ωB97M-V": -0.58}, "agreement": "The slab's 4 methods with dispersion disagree on the sign, and span 0.65 eV, or 224% of r²SCAN+rVV10's value. RPBE, without dispersion, has the opposite sign to r²SCAN+rVV10."}, {"quantity": "reaction energy to the lowest product found", "definition": "The same equation's energy, to the lowest product of a separate search over sites and conformers, which a learned potential proposed and DFT relaxed. No path to that product was calculated. This case's series take this value. Its route or site, before it relaxed: at an OH bonded to three Al, with that group's own hydrogen, from a start that also touches an O atom bonded to three Al. In it O128 is bonded to Al152, Al123, Al115 and Ti169; O141 is bonded to Al151, Al122, Al115 and Ti169; Ti169 is bonded to O206, O195, O173, O137, O141 and O128.", "eV": {"r²SCAN+rVV10": -0.45, "HSE06-D3(BJ)": -0.52, "rev-vdW-DF2": -0.1, "RPBE": 3.42, "ωB97M-V": -0.72}, "agreement": "The slab's 4 methods with dispersion agree on the sign, and span 0.62 eV, or 138% of r²SCAN+rVV10's value. RPBE, without dispersion, has the opposite sign to r²SCAN+rVV10."}, {"quantity": "reaction energy before anything leaves", "definition": "The energy of the path's end less that of the reactants apart.", "eV": {"r²SCAN+rVV10": -0.7, "HSE06-D3(BJ)": -0.79, "rev-vdW-DF2": -0.32, "RPBE": 3.76, "ωB97M-V": -1.03}, "agreement": "The slab's 4 methods with dispersion agree on the sign, and span 0.71 eV, or 101% of r²SCAN+rVV10's value. RPBE, without dispersion, has the opposite sign to r²SCAN+rVV10."}, {"quantity": "desorption energy of what leaves", "definition": "The energy of the products apart less that of the path's end. It includes the surface's relaxation afterwards, and no barrier to it was searched for.", "eV": {"r²SCAN+rVV10": 0.41, "HSE06-D3(BJ)": 0.42, "rev-vdW-DF2": 0.38, "RPBE": -0.08, "ωB97M-V": 0.44}, "agreement": "The slab's 4 methods with dispersion agree on the sign, and span 0.06 eV, or 15% of r²SCAN+rVV10's value. RPBE, without dispersion, has the opposite sign to r²SCAN+rVV10."}], "rate_constants": {"about": "log₁₀ of rates in s⁻¹ over one saddle at one site, by harmonic transition-state theory. Each takes its method's energies, and r²SCAN+rVV10's quantum vibrations of the atoms that the zero-point terms cover, with those under 50 cm⁻¹ raised to that. The spread is that of the methods with dispersion. It isn't the whole error, since tunnelling, other paths, anharmonic motion and the other atoms' entropy are left out. None is given where a barrier is too low for the theory, or from a molecule that the method binds by under 3kT. They haven't been checked against measurements, and aren't rates of growth or etching.", "tables": [{"of": "From intermediate 2 over saddle 2. That saddle is only a later part's, and an earlier one may lie higher.", "rates": [{"celsius": 100, "log10_per_second": {"r²SCAN+rVV10": -30.9, "HSE06-D3(BJ)": -33.8, "rev-vdW-DF2": -32.2, "RPBE": -64.4, "ωB97M-V": -30.0}, "spread_in_decades": 3.8}, {"celsius": 200, "log10_per_second": {"r²SCAN+rVV10": -21.5, "HSE06-D3(BJ)": -23.8, "rev-vdW-DF2": -22.5, "RPBE": -47.9, "ωB97M-V": -20.9}, "spread_in_decades": 2.9}, {"celsius": 300, "log10_per_second": {"r²SCAN+rVV10": -15.4, "HSE06-D3(BJ)": -17.3, "rev-vdW-DF2": -16.2, "RPBE": -37.2, "ωB97M-V": -14.9}, "spread_in_decades": 2.4}, {"celsius": 400, "log10_per_second": {"r²SCAN+rVV10": -11.1, "HSE06-D3(BJ)": -12.7, "rev-vdW-DF2": -11.8, "RPBE": -29.7, "ωB97M-V": -10.6}, "spread_in_decades": 2.1}]}, {"of": "Backwards from the path's end over saddle 2. The molecule can desorb instead, so this doesn't rank gases by how readily they react. That saddle is only a later part's, and an earlier one may lie higher. In RPBE another saddle or minimum gives a larger rise, so there the step is probably slower.", "rates": [{"celsius": 100, "log10_per_second": {"r²SCAN+rVV10": -16.1, "HSE06-D3(BJ)": -19.0, "rev-vdW-DF2": -13.9, "RPBE": null, "ωB97M-V": -18.1}, "spread_in_decades": 5.1}, {"celsius": 200, "log10_per_second": {"r²SCAN+rVV10": -9.9, "HSE06-D3(BJ)": -12.2, "rev-vdW-DF2": -8.2, "RPBE": null, "ωB97M-V": -11.5}, "spread_in_decades": 4.0}, {"celsius": 300, "log10_per_second": {"r²SCAN+rVV10": -5.9, "HSE06-D3(BJ)": -7.8, "rev-vdW-DF2": -4.5, "RPBE": null, "ωB97M-V": -7.2}, "spread_in_decades": 3.3}, {"celsius": 400, "log10_per_second": {"r²SCAN+rVV10": -3.1, "HSE06-D3(BJ)": -4.7, "rev-vdW-DF2": -1.9, "RPBE": null, "ωB97M-V": -4.2}, "spread_in_decades": 2.8}]}]}, "notes": ["Where two minima follow each other on the path, the saddle between them wasn't located. They can differ in conformation or in bonding."], "states": {"about": "All of these are r²SCAN+rVV10's, unless a key names another method. An atom's number is its place in the cell, and a bonded neighbour is any atom within about 1.3 times the sum of the covalent radii, which at a saddle can be a mere contact. Energies count from the surface before the step, with any arriving gas far away. An imaginary wavenumber is from DFT's curvature along a direction that the optimiser's model gave, so its size is a lower limit. Stiff vibrations are the harmonic ones above 1300 cm⁻¹, of the atoms around the reacting bonds alone. A slab's gap and edges are those of the whole thin slab at its k-points, surface states and underside included, so they aren't the material's own. Where a molecule has no bound empty level, its LUMO is a state of its box. The dipole is the whole cell's, and is positive where its positive end is on top.", "in_order": [{"state": "the surface before the step", "is": "a minimum", "lengths_Å": {"O145–H157": 0.97}, "stiff_vibrations_per_cm": [3631], "bonded_neighbours_Å": {"O145": "H157 0.97, Al152 1.84, Al120 1.93, Al116 2.12", "H157": "O145 0.97"}, "bader_charges_e": {"O145": -1.52, "H157": 0.62}, "gap_eV": {"r²SCAN+rVV10": 5.95, "HSE06-D3(BJ)": 6.88}, "band_edges_from_the_vacuum_eV": {"r²SCAN+rVV10": {"highest_filled": -8.77, "lowest_empty": -2.81}, "HSE06-D3(BJ)": {"highest_filled": -9.45, "lowest_empty": -2.58}}, "dipole_e_Å": -0.01}, {"state": "the arriving gas", "is": "a molecule of TiC₁₂H₂₈O₄", "lengths_Å": {"Ti169–O173": 1.8}, "stiff_vibrations_per_cm": [1303, 1345, 2964], "bonded_neighbours_Å": {"Ti169": "O173 1.80, O184 1.80, O195 1.81, O206 1.81", "O173": "C171 1.41, Ti169 1.80"}, "bader_charges_e": {"Ti169": 2.26, "O173": -1.18}, "homo_lumo_gap_eV": {"r²SCAN+rVV10": 4.69, "HSE06-D3(BJ)": 5.96}}, {"state": "the path's start", "is": "a minimum", "energy_eV": -1.0, "lengths_Å": {"H157–O173": 1.7, "Ti169–O145": 4.65, "O145–H157": 1.01, "Ti169–O173": 2.31}, "stiff_vibrations_per_cm": [1328, 1375, 2857, 3050], "bonded_neighbours_Å": {"O145": "H157 1.01, Al152 1.82, Al120 1.93, Al116 2.18", "H157": "O145 1.01", "Ti169": "O206 1.77, O184 1.77, O195 1.77, O173 2.31, Cl166 2.58", "O173": "C171 1.48, Al148 1.90, Ti169 2.31"}, "bader_charges_e": {"O145": -1.56, "H157": 0.64, "Ti169": 2.24, "O173": -1.33, "sum over the atoms from the gas": -0.03}, "gap_eV": {"r²SCAN+rVV10": 4.04, "HSE06-D3(BJ)": 5.27}, "dipole_e_Å": 1.32, "other_bonds_since_the_reactants": "Al148–O173 and Cl166–Ti169 formed"}, {"state": "saddle 1", "is": "a saddle", "energy_eV": -0.95, "lengths_Å": {"H157–O173": 1.44, "Ti169–O145": 5.02, "O145–H157": 1.09, "Ti169–O173": 2.85}, "angles_deg": {"O145–H157–O173": 166, "Ti169–O173–H157": 134, "H157–O145–Ti169": 16, "O173–Ti169–O145": 19}, "imaginary_wavenumber_per_cm": 62, "stiff_vibrations_per_cm": [1369, 1493, 1730, 3042], "bonded_neighbours_Å": {"O145": "H157 1.09, Al152 1.81, Al120 1.91, Al116 2.15", "H157": "O145 1.09", "Ti169": "O206 1.75, O184 1.77, O195 1.77, Cl166 2.46", "O173": "C171 1.46, Al148 1.86"}, "bader_charges_e": {"O145": -1.59, "H157": 0.63, "Ti169": 2.22, "O173": -1.33}, "gap_eV": {"r²SCAN+rVV10": 4.08, "HSE06-D3(BJ)": 5.31}, "dipole_e_Å": 1.47, "other_bonds_since_the_reactants": "Al148–O173 and Cl166–Ti169 formed"}, {"state": "intermediate 1", "is": "a minimum", "energy_eV": -1.66, "lengths_Å": {"H157–O173": 0.97, "Ti169–O145": 7.58, "O145–H157": 2.64, "Ti169–O173": 4.59}, "other_bonds_since_the_reactants": "Al148–O173 and Cl166–Ti169 formed, and Al148–Cl166 parted"}, {"state": "intermediate 2", "is": "a minimum", "energy_eV": -1.84, "lengths_Å": {"H157–O173": 0.99, "Ti169–O145": 6.17, "O145–H157": 4.37, "Ti169–O173": 1.99}, "stiff_vibrations_per_cm": [1317, 1411, 3092, 3338], "bonded_neighbours_Å": {"O145": "Al152 1.74, Al120 1.79, Al116 1.87", "H157": "O173 0.99", "Ti169": "O206 1.74, O184 1.75, O195 1.79, O173 1.99", "O173": "H157 0.99, C171 1.48, Ti169 1.99"}, "bader_charges_e": {"O145": -1.72, "H157": 0.63, "Ti169": 2.26, "O173": -1.19}, "gap_eV": {"r²SCAN+rVV10": 4.07, "HSE06-D3(BJ)": 5.19}, "dipole_e_Å": 2.01}, {"state": "saddle 2", "is": "a saddle", "energy_eV": 1.47, "lengths_Å": {"H157–O173": 0.97, "Ti169–O145": 2.28, "O145–H157": 2.08, "Ti169–O173": 2.14}, "angles_deg": {"O145–H157–O173": 109, "Ti169–O173–H157": 105, "H157–O145–Ti169": 72, "O173–Ti169–O145": 71}, "imaginary_wavenumber_per_cm": 132, "stiff_vibrations_per_cm": [1310, 1411, 3092, 3659], "bonded_neighbours_Å": {"O145": "Al152 1.75, Ti169 2.28", "H157": "O173 0.97", "Ti169": "O184 1.75, O195 1.79, O206 2.13, O173 2.14, O145 2.28, Cl166 2.83", "O173": "H157 0.97, C171 1.47, Ti169 2.14"}, "bader_charges_e": {"O145": -1.57, "H157": 0.62, "Ti169": 2.28, "O173": -1.17}, "gap_eV": {"r²SCAN+rVV10": 3.27, "HSE06-D3(BJ)": 4.48}, "dipole_e_Å": 1.6, "other_bonds_since_the_reactants": "Al150–O206 and Cl166–Ti169 formed, and Al116–O145 and Al120–O145 parted"}, {"state": "the path's end", "is": "a minimum", "energy_eV": -0.7, "lengths_Å": {"H157–O173": 0.96, "Ti169–O145": 2.13, "O145–H157": 6.43, "Ti169–O173": 7.47}, "stiff_vibrations_per_cm": [1336, 1403, 2978, 3788], "bonded_neighbours_Å": {"O145": "Al152 1.81, Al120 1.94, Al116 2.06, Ti169 2.13", "H157": "O173 0.96", "Ti169": "O184 1.75, O195 1.89, O206 1.93, O134 2.09, O145 2.13, O133 2.26", "O173": "H157 0.96, C171 1.43"}, "bader_charges_e": {"O145": -1.64, "H157": 0.56, "Ti169": 2.28, "O173": -1.13}, "gap_eV": {"r²SCAN+rVV10": 1.92, "HSE06-D3(BJ)": 3.31}, "dipole_e_Å": 0.96, "other_bonds_since_the_reactants": "O133–Ti169, O134–Ti169, Al148–O195 and Al150–O206 formed"}, {"state": "the surface after the step", "is": "a minimum", "lengths_Å": {"Ti169–O145": 2.12}, "bonded_neighbours_Å": {"O145": "Al152 1.81, Al120 1.94, Al116 2.06, Ti169 2.12", "Ti169": "O184 1.75, O195 1.89, O206 1.93, O134 2.08, O145 2.12, O133 2.25"}, "bader_charges_e": {"O145": -1.64, "Ti169": 2.28}, "gap_eV": {"r²SCAN+rVV10": 2.87, "HSE06-D3(BJ)": 4.08}, "band_edges_from_the_vacuum_eV": {"r²SCAN+rVV10": {"highest_filled": -6.77, "lowest_empty": -3.91}, "HSE06-D3(BJ)": {"highest_filled": -7.48, "lowest_empty": -3.41}}, "dipole_e_Å": 1.23, "other_bonds_since_the_reactants": "O133–Ti169, O134–Ti169, Al148–O195 and Al150–O206 formed"}, {"state": "the leaving gas", "is": "a molecule of C₃H₈O", "lengths_Å": {"H157–O173": 0.96}, "stiff_vibrations_per_cm": [1339, 1392, 2948, 3811], "bonded_neighbours_Å": {"H157": "O173 0.96", "O173": "H157 0.96, C171 1.43"}, "bader_charges_e": {"H157": 0.55, "O173": -1.11}, "homo_lumo_gap_eV": {"r²SCAN+rVV10": 6.3, "HSE06-D3(BJ)": 6.89}}]}, "structures": {"about": "Positions in Å of the reacting groups and the atoms that hold them, with the vacuum along +z. The slab is periodic in its plane, so two bonded atoms may be printed a cell apart. The minima and saddles are r²SCAN+rVV10's.", "the path's start": "Al116 -2.74 6.73 14.05; Al120 -0.87 4.58 14.39; O133 -3.81 5.75 15.21; O134 -2.89 8.21 15.19; O145 -1.18 6.15 15.46; Al148 -3.44 4.30 16.13; Al150 -4.35 8.86 15.85; Al152 0.17 7.31 15.87; H157 -1.67 5.90 16.31; Cl166 -5.05 4.19 17.84; Ti169 -3.63 5.70 19.39; C170 -0.60 4.68 19.24; C171 -1.33 4.12 18.04; C172 -1.90 2.74 18.30; O173 -2.41 5.01 17.56; H174 -0.25 5.69 19.04; H175 -1.22 4.70 20.13; H176 0.26 4.05 19.43; H177 -0.62 4.07 17.21; H178 -2.65 2.77 19.09; H179 -2.37 2.31 17.42; H180 -1.10 2.07 18.62; C181 -3.08 8.81 21.20; C182 -1.99 8.18 20.35; C183 -0.73 7.92 21.16; O184 -2.44 6.96 19.79; H185 -4.00 8.91 20.64; H186 -3.26 8.20 22.09; H187 -2.76 9.81 21.52; H188 -1.75 8.84 19.51; H189 0.03 7.43 20.57; H190 -0.32 8.87 21.52; H191 -0.96 7.30 22.03; C192 -2.62 4.84 22.83; C193 -3.38 3.89 21.93; C194 -2.73 2.52 21.85; O195 -3.49 4.44 20.62; H196 -2.60 4.46 23.85; H197 -1.59 4.96 22.48; H198 -3.10 5.83 22.83; H199 -4.41 3.77 22.30; H200 -1.71 2.60 21.48; H201 -3.29 1.86 21.19; H202 -2.70 2.07 22.84; C203 -7.01 7.95 20.21; C204 -6.35 6.63 20.54; C205 -6.09 6.48 22.03; O206 -5.14 6.51 19.81; H207 -7.99 8.01 20.68; H208 -7.14 8.06 19.14; H209 -6.40 8.78 20.57; H210 -7.00 5.80 20.21; H211 -7.03 6.55 22.58; H212 -5.62 5.52 22.25; H213 -5.43 7.28 22.38", "saddle 1": "Al116 -2.73 6.73 14.06; Al120 -0.86 4.59 14.39; O133 -3.82 5.76 15.19; O134 -2.90 8.22 15.20; O145 -1.19 6.13 15.45; Al148 -3.41 4.32 16.09; Al150 -4.37 8.84 15.85; Al152 0.14 7.29 15.86; H157 -1.67 5.79 16.36; Cl166 -5.06 4.43 17.85; Ti169 -3.99 5.80 19.60; C170 -0.72 4.72 19.24; C171 -1.37 4.14 18.01; C172 -2.03 2.80 18.31; O173 -2.33 5.05 17.41; H174 -0.30 5.71 19.03; H175 -1.43 4.81 20.06; H176 0.09 4.07 19.55; H177 -0.58 3.99 17.26; H178 -2.80 2.91 19.06; H179 -2.48 2.35 17.42; H180 -1.28 2.10 18.68; C181 -3.23 8.97 21.19; C182 -2.20 8.24 20.35; C183 -0.93 7.96 21.14; O184 -2.73 7.01 19.87; H185 -4.16 9.11 20.64; H186 -3.45 8.40 22.10; H187 -2.84 9.95 21.48; H188 -1.96 8.83 19.46; H189 -0.22 7.40 20.55; H190 -0.47 8.91 21.42; H191 -1.16 7.41 22.05; C192 -2.73 4.87 22.92; C193 -3.54 3.93 22.05; C194 -2.88 2.56 21.91; O195 -3.72 4.49 20.77; H196 -2.63 4.47 23.93; H197 -1.73 5.01 22.50; H198 -3.21 5.85 22.98; H199 -4.54 3.79 22.49; H200 -1.88 2.67 21.48; H201 -3.47 1.92 21.26; H202 -2.79 2.09 22.89; C203 -7.23 8.11 20.55; C204 -6.66 6.76 20.91; C205 -6.33 6.62 22.39; O206 -5.48 6.54 20.15; H207 -8.19 8.25 21.05; H208 -7.40 8.19 19.48; H209 -6.56 8.91 20.86; H210 -7.36 5.97 20.61; H211 -7.24 6.75 22.98; H212 -5.91 5.64 22.60; H213 -5.62 7.39 22.69", "saddle 2": "Al116 -2.79 6.80 13.99; Al120 -0.83 4.56 14.36; O133 -3.79 5.75 15.14; O134 -2.87 8.20 15.18; O145 -1.19 6.27 16.35; Al148 -3.40 4.23 15.83; Al150 -4.21 8.81 16.13; Al152 0.17 7.32 16.05; H157 -0.24 5.13 17.81; Cl166 -3.44 4.18 17.96; Ti169 -2.20 6.70 18.35; C170 0.90 6.15 20.59; C171 0.50 5.01 19.70; C172 -0.07 3.84 20.47; O173 -0.47 5.49 18.68; H174 1.45 6.92 20.04; H175 0.03 6.60 21.05; H176 1.54 5.76 21.38; H177 1.36 4.69 19.11; H178 -0.69 4.18 21.30; H179 -0.67 3.19 19.84; H180 0.75 3.25 20.88; C181 -2.71 9.37 20.55; C182 -1.49 9.37 19.65; C183 -0.21 9.47 20.45; O184 -1.51 8.25 18.74; H185 -3.62 9.16 19.98; H186 -2.62 8.64 21.36; H187 -2.82 10.36 20.99; H188 -1.54 10.24 18.99; H189 0.67 9.49 19.81; H190 -0.24 10.41 21.01; H191 -0.11 8.65 21.17; C192 -2.12 6.21 22.41; C193 -3.12 5.87 21.31; C194 -3.54 4.41 21.37; O195 -2.69 6.24 20.00; H196 -2.64 6.17 23.36; H197 -1.29 5.50 22.45; H198 -1.71 7.21 22.29; H199 -4.00 6.49 21.50; H200 -2.72 3.75 21.10; H201 -4.38 4.19 20.71; H202 -3.85 4.17 22.39; C203 -6.23 8.50 18.13; C204 -5.38 7.23 18.10; C205 -5.47 6.65 19.49; O206 -4.04 7.49 17.61; H207 -7.28 8.22 18.27; H208 -6.22 9.14 17.23; H209 -5.93 9.15 18.95; H210 -5.81 6.48 17.43; H211 -6.53 6.52 19.73; H212 -4.99 5.69 19.56; H213 -5.05 7.35 20.20", "the path's end": "Al116 -2.68 6.72 14.01; Al120 -0.89 4.64 14.43; O133 -3.78 5.78 15.33; O134 -2.91 8.23 15.39; O145 -1.24 6.28 15.41; Al148 -3.47 4.17 16.12; Al150 -4.43 8.97 16.11; Al152 0.22 7.26 15.83; H157 2.74 4.06 19.94; Cl166 -4.94 3.67 17.80; Ti169 -2.61 6.86 16.93; C170 5.10 3.59 22.03; C171 4.25 3.20 20.85; C172 3.73 1.77 20.95; O173 3.16 4.14 20.81; H174 5.45 4.62 21.94; H175 4.52 3.51 22.96; H176 5.97 2.93 22.11; H177 4.84 3.30 19.93; H178 3.13 1.66 21.86; H179 3.12 1.52 20.09; H180 4.56 1.07 20.99; C181 -2.74 8.56 20.15; C182 -1.62 8.81 19.17; C183 -0.29 8.89 19.88; O184 -1.70 7.79 18.11; H185 -3.70 8.57 19.65; H186 -2.61 7.63 20.70; H187 -2.74 9.39 20.87; H188 -1.80 9.74 18.64; H189 0.50 9.30 19.26; H190 -0.44 9.57 20.72; H191 0.04 7.92 20.28; C192 -0.93 5.08 19.42; C193 -2.09 4.37 18.77; C194 -1.79 2.93 18.44; O195 -2.51 5.07 17.53; H196 -0.62 4.50 20.29; H197 -0.08 5.16 18.74; H198 -1.20 6.08 19.75; H199 -2.97 4.40 19.41; H200 -0.92 2.87 17.79; H201 -2.64 2.41 18.00; H202 -1.54 2.40 19.36; C203 -6.46 8.23 18.41; C204 -5.48 7.10 18.18; C205 -5.12 6.45 19.51; O206 -4.32 7.60 17.44; H207 -7.35 7.84 18.89; H208 -6.80 8.72 17.49; H209 -6.02 9.00 19.04; H210 -5.90 6.32 17.55; H211 -5.91 5.73 19.74; H212 -4.18 5.90 19.45; H213 -5.07 7.18 20.31"}, "notes_on_the_results": {"doubts": ["At the path's start Ti169–O173 parted already. No saddle was located for that, and one may lie higher.", "Another proposed path, which might be lower, came to nothing in DFT. The path has a hump, beyond which no minimum was found."]}, "run_times": ["search for the step's paths with the learned potential PET-MAD and D3(BJ) (213 atoms): 37,021 s on 16 vCPUs (AMD EPYC).", "first guesses at the step's saddles with the learned potential PET-MAD and D3(BJ) (213 atoms): 1,118 s on 16 vCPUs (Intel Xeon).", "searches for saddles and their ends with a learned potential, and not DFT, 3 runs (213 atoms): 50 to 624 s each on one shared H100.", "turning groups about their bonds, with no energies: 6 s on 4 vCPUs (AMD EPYC).", "relaxations with a learned potential, and not DFT, 2 runs (201 to 213 atoms): 76 to 82 s each on one shared H100.", "checks of the proposed structures with the learned potential PET-MAD and D3(BJ), 2 runs (213 atoms): 93 to 994 s each on 8 vCPUs (AMD EPYC, Intel Xeon).", "r²SCAN+rVV10 relaxation in our DFT code, with the learned potential PET-MAD choosing the steps, 10 runs (168 to 213 atoms): 70 to 672 s each on 16 vCPUs (AMD EPYC, Intel Xeon).", "r²SCAN+rVV10 single point in our DFT code, with a search for lower electronic states, 16 runs (168 to 213 atoms): 109 to 409 s each on 16 vCPUs (AMD EPYC, AMD EPYC 9755, Intel Xeon, Intel Xeon 6975P-C, Intel Xeon Platinum 8259CL).", "r²SCAN+rVV10 relaxation of a molecule in our DFT code, with the learned potential PET-MAD choosing the steps (45 atoms): 53 s on 16 vCPUs (AMD EPYC).", "r²SCAN+rVV10 single point of a molecule in our DFT code, with a search for lower electronic states (45 atoms): 74 s on 16 vCPUs (AMD EPYC).", "r²SCAN+rVV10 search for saddles and their ends in our DFT code, with the learned potential PET-MAD choosing the steps (213 atoms): 5,737 s on 16 vCPUs (AMD EPYC).", "search for the lowest product with the learned potential PET-MAD and D3(BJ) (213 atoms): 997 s on 16 vCPUs (Intel Xeon).", "r²SCAN+rVV10 relaxation of a molecule in our DFT code, with the learned potential PET-MAD choosing the steps, 2 runs (12 atoms): 38 to 50 s each on 8 vCPUs (AMD EPYC, Intel Xeon).", "r²SCAN+rVV10 single point of a molecule in our DFT code, with a search for lower electronic states, 2 runs (12 atoms): 38 to 54 s each on 8 vCPUs (AMD EPYC, Intel Xeon).", "rev-vdW-DF2 single point in our DFT code, with a search for lower electronic states, 2 runs (168 to 201 atoms): 137 to 167 s each on 16 vCPUs (Intel Xeon).", "RPBE single point in our DFT code, with a search for lower electronic states, 2 runs (168 to 201 atoms): 37 to 92 s each on 16 vCPUs (AMD EPYC, Intel Xeon 6975P-C).", "HSE06-D3(BJ) single point in our DFT code, with a search for lower electronic states (201 atoms): 620 s on 16 vCPUs (Intel Xeon 6975P-C).", "ωB97M-V single point in our DFT code, with a search for lower electronic states (201 atoms): 1,681 s on 16 vCPUs (Intel Xeon).", "rev-vdW-DF2 single point of a molecule in our DFT code, with a search for lower electronic states (45 atoms): 37 s on 16 vCPUs (AMD EPYC).", "RPBE single point of a molecule in our DFT code, with a search for lower electronic states (45 atoms): 30 s on 16 vCPUs (AMD EPYC).", "HSE06-D3(BJ) single point of a molecule in our DFT code, with a search for lower electronic states (45 atoms): 26 s on one H200.", "ωB97M-V single point of a molecule in our DFT code, with a search for lower electronic states (45 atoms): 27 s on one H200.", "rev-vdW-DF2 single point of a molecule in our DFT code, with a search for lower electronic states (12 atoms): 28 s on 8 vCPUs (AMD EPYC 9755).", "RPBE single point of a molecule in our DFT code, with a search for lower electronic states (12 atoms): 10 s on 8 vCPUs (AMD EPYC 9755).", "HSE06-D3(BJ) single point of a molecule in our DFT code, with a search for lower electronic states (12 atoms): 24 s on 8 vCPUs (AMD EPYC 9755).", "ωB97M-V single point of a molecule in our DFT code, with a search for lower electronic states (12 atoms): 81 s on 8 vCPUs (AMD EPYC 9755).", "HSE06-D3(BJ) single point in our DFT code, with a search for lower electronic states (168 atoms): 19 s on one H100.", "ωB97M-V single point in our DFT code, with a search for lower electronic states (168 atoms): 34 s on one H100.", "rev-vdW-DF2 single points on 6 structures in our DFT code, with a search for lower electronic states (213 atoms): 581 s on 16 vCPUs (Intel Xeon 6975P-C).", "RPBE single points on 6 structures in our DFT code, with a search for lower electronic states (213 atoms): 452 s on 16 vCPUs (AMD EPYC 9755).", "HSE06-D3(BJ) single points on 6 structures in our DFT code, with a search for lower electronic states (213 atoms): 119 s on one H100.", "ωB97M-V single points on 6 structures in our DFT code, with a search for lower electronic states (213 atoms): 267 s on one H100.", "r²SCAN+rVV10 force constants by finite differences in our DFT code, 8 runs (45 to 213 atoms): 472 to 2,076 s each on 16 vCPUs (AMD EPYC, AMD EPYC 9755, Intel Xeon, Intel Xeon 6975P-C, Intel Xeon Platinum 8488C).", "r²SCAN+rVV10 force constants by finite differences in our DFT code (12 atoms): 102 s on 8 vCPUs (AMD EPYC 9755)."]}